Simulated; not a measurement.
{"formula": "SrCd3Br8", "space_group": "R-3m", "property": "refractive index and optical absorption", "method": {"name": "r²SCAN+rVV10 by independent particles, moved to HSE06's gap, without excitons, local fields, phonons or spin–orbit coupling", "program": "dft", "known_error": "In our tests on 54 crystals with direct gaps over 1.2 eV, it missed the refractive index measured below the gap by 3% on average, while Abbe numbers were about a quarter too high, and absorption near the edge was often only half the measured."}, "notes": ["Local fields would lower the index and the absorption most for light polarised perpendicular to its layers. In our tests on four layered semiconductors, that index less the one within the layers was 0.2 to 0.6 too high, so a large birefringence may be half the real one, and a small one many times too small or of the wrong sign.", "The onsets share the error of HSE06's gap. In our tests on 31 oxides and halides of Zn, Cd, Ga, In, Ge, Sn or Sb, HSE06's gap was nearly always narrower than the measured one, by 0.55 eV on average.", "The remaining notes are on the crystal's structure and ground state.", "The gap of a halide in r²SCAN+rVV10 is typically 25 to 35% too narrow, by our tests."], "caution": "Some of these results are doubtful; see the notes after them.", "structure": {"cell": {"a": 8.217, "c": 18.88}, "sites": [["Sr", "3a", 0, 0, 0], ["Cd", "9e", 0.5, 0, 0], ["Br", "6c", 0, 0, 0.2513], ["Br", "18h", 0.155, 0.845, 0.5827]], "relaxed_in": "r²SCAN+rVV10", "starting_structure": "a calculated one from the Alexandria database"}, "values": {"refractive_index_at_long_wavelengths": 1.93, "electronic_permittivity": 3.71, "refractive_index_at_589_nm": 1.98, "refractive_index_at_589_nm_by_polarisation": {"across c": 1.99, "along c": 1.96}, "birefringence_at_long_wavelengths": 0.028, "birefringence_at_589_nm": 0.029, "abbe_number": 26, "onset_of_direct_absorption_at_1_per_μm_eV": 4.1, "onset_above_band_gap_eV": 0.14, "onset_of_direct_absorption_at_10_per_μm_eV": 4.98, "direct_absorption_at_589_nm_per_μm": 0, "efficiency_of_an_ideal_solar_cell_0.5_μm_thick_by_direct_absorption_percent": 0.0}, "ground_state": {"method": "r²SCAN+rVV10", "program": "dft", "energy_above_hull_meV_per_atom": 38, "magnetic_order": "none"}, "notes_on_the_results": {"notes": ["Every transition is moved up by 0.65 eV, which makes the least direct gap 3.98 eV, as in HSE06. That is also its band gap, to within 0.02 eV.", "The transition across r²SCAN+rVV10's least direct gap, at Γ, is forbidden or nearly so: its Kane energy 2|p|²/m is under 0.01 eV. The first transition at that point whose mean Kane energy is 1 eV or more lies 0.06 eV higher.", "Some polarisation reaches 1 per μm at 4.04 eV, and at 4.29 eV all of them do, a spread of 0.25 eV. By axis, it is first reached at 4.29 eV across c and 4.04 eV along c.", "Up to 11 eV, the mean ε₂, smoothed by 0.1 eV, has peaks of 3.7 at 6.3 eV, 6.3 at 7.6 eV and 5.3 at 9.9 eV.", "Spin–orbit coupling, which is left out, narrows the least direct gap by 0.16 eV, and may move the onsets by as much."]}, "run_times": {"this_property": ["HSE06 single point with band energies (12 atoms, 16 k-points, bands at 4 k-points): 25 s on 16 vCPUs (Intel Xeon).", "r²SCAN+rVV10 single point with independent-particle optics (12 atoms, 4×4×4 k-mesh, 133 bands, k·p interpolation between the k-points): 68 s on 4 vCPUs (Intel Xeon).", "r²SCAN+rVV10 single point with independent-particle optics (12 atoms, 4×4×4 k-mesh, 1 k-point for the optics, 32 empty bands): 41 s on 4 vCPUs (Intel Xeon).", "Together these used 14 vCPU-minutes."]}}